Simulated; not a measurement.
{"material": "Al0.75Sc0.25N with Lu on 4.17% of the cation sites, stress-free", "series": ["Wurtzites with 2 Lu on cation sites, in a cell of 48 formula units, stress-free: the host changes", "Al0.75Sc0.25N with 2 X on cation sites, in a cell of 48 formula units, stress-free: the element X changes", "Al0.75Sc0.25N with n Lu on cation sites, in a cell of 48 formula units, stress-free: the number n changes"], "method": "Plane-wave PAW DFT in our DFT code, with static nuclei, in a neutral periodic cell of 48 formula units, Al34Sc12Lu2N48. Structures were searched with the learned potential PET-MAD, which also proposed the steps, and relaxed on r²SCAN+rVV10's forces at the k-point (¼, ¼, ¼). Values in r²SCAN, PBEsol and LDA are each relaxed again in that functional, on its own lattice, and HSE06's are single points on the r²SCAN+rVV10 structures. Energies, gaps and charges are taken on four k-points that include Γ, after a search for lower electronic states, which also tries spin in the main method, and in the others if the gap is narrow. A gap is between the last filled and the first empty level there, a defect's included. The smooth cutoff is centred at 570 eV, or 510 eV in HSE06. The cell's size and c/a are free, and it keeps its hexagonal or cubic shape. The cations are in one fixed quasi-random arrangement. Coordinations are Hoppe's effective ones, with their weighted bond lengths. The layered structure is the wurtzite's own cell, relaxed with each column's mean buckling held at zero, so it needn't be a minimum. Rock salt and zinc blende have a quasi-random arrangement of their own. Two cells' levels are lined up by the mean electrostatic potential at their N atoms. There is no vibrational, surface or interface energy.", "known_errors": ["The checks against measurements give mean differences, for r²SCAN+rVV10 unless another method is named. Our marks were set beforehand. A value's is in brackets, and changes between compositions or stresses have to be within 50% of their size, with 80% going the right way.", "The lattice constant a, against AlScN and GaScN films: 0.8% off on 13 values (mark 1%); the changes are 31% off; 9 of 9 go the right way. This met our marks.", "The ratio c/a, against AlScN, AlBN, GaScN and ZnMgO films: 0.9% off on 20 values (mark 1.5%); the changes are 33% off; 12 of 12 go the right way. This met our marks.", "The HSE06 gap, against AlScN, AlBN, AlYN and ZnMgO films: 12% off on 13 values (mark 10%); the changes are 39% off; 7 of 8 go the right way. This missed our marks.", "The dopant's share past which rock salt is lower than wurtzite, against where it first appears in films: 33% off on 4 values (mark 25%). This missed our marks. It's 49% against 35 to 40% in AlScN, 37% against 58% in ZnMgO, and 19% against 30% in AlCrN.", "Other dopants weren't checked, nor the effects of vacancies or strain.", "VASP's r²SCAN+rVV10 differs by 1% on 7 energies (of 339 meV per formula unit on average).", "In undoped crystals, on 33 energies (of 350 meV per formula unit on average), the differences from the RPA are 3% for r²SCAN+rVV10, 5% for r²SCAN, 9% for PBEsol, 6% for LDA and 4% for HSE06.", "A doped cell's stress-free phases are searched twice, the second time harder. So a lower form may remain.", "Another quasi-random arrangement of the dopants changed 36 energies between phases by 5% on average, and 27 meV per formula unit at most."], "energy_over_the_wurtzite_phase_meV_per_formula_unit": {"layered hexagonal (held flat)": {"r²SCAN+rVV10": 118.8, "r²SCAN": 129.4, "PBEsol": 80.4, "LDA": 72.7, "HSE06": 117.5, "methods_agree_on_the_sign": "yes"}, "rock salt": {"r²SCAN+rVV10": 171.3, "r²SCAN": 216.8, "PBEsol": 88.5, "LDA": 68.3, "HSE06": 179.3, "methods_agree_on_the_sign": "yes"}, "zinc blende": {"r²SCAN+rVV10": 112.4, "r²SCAN": 111.3, "PBEsol": 104.8, "LDA": 108.4, "HSE06": 116.5, "methods_agree_on_the_sign": "yes"}}, "lowest_of_these": {"r²SCAN+rVV10": "wurtzite", "r²SCAN": "wurtzite", "PBEsol": "wurtzite", "LDA": "wurtzite", "HSE06": "wurtzite"}, "changes": {"from": "AlN with Sc on 25% of the cation sites, stress-free", "the layered hexagonal (held flat) phase's energy over the wurtzite phase's, in meV per formula unit": {"r²SCAN+rVV10": 7.2, "r²SCAN": 7.1, "PBEsol": 5.6, "LDA": 6.3, "HSE06": 7.8, "methods_agree_on_the_sign": "yes"}, "the rock salt phase's energy over the wurtzite phase's, in meV per formula unit": {"r²SCAN+rVV10": 13.6, "r²SCAN": 14.4, "PBEsol": 14.0, "LDA": 14.9, "HSE06": 19.0, "methods_agree_on_the_sign": "yes"}, "the zinc blende phase's energy over the wurtzite phase's, in meV per formula unit": {"r²SCAN+rVV10": 12.6, "r²SCAN": 12.4, "PBEsol": 11.4, "LDA": 11.9, "HSE06": 12.8, "methods_agree_on_the_sign": "yes"}, "the wurtzite phase's gap, in eV": {"r²SCAN+rVV10": -0.07, "r²SCAN": -0.08, "PBEsol": -0.05, "LDA": -0.05, "HSE06": -0.05, "methods_agree_on_the_sign": "yes"}, "the wurtzite phase's last filled and first empty levels, in eV": {"HSE06": [0.01, -0.04]}}, "phases": {"wurtzite": {"search": "PET-MAD relaxed 51 starts, of which 51 kept this phase, and r²SCAN+rVV10 refined 2.", "r²SCAN+rVV10": {"a_A": 3.245, "c_A": 5.017, "c_over_a": 1.546, "mean_u": 0.3922, "least_and_most_buckling_of_a_column_A": [0.3, 0.64], "volume_per_cation_site_A3": 22.88, "by_element": {"Al": {"coordination": 4.0, "bond_A": 1.904, "bader_charge_e": 2.49}, "Sc": {"coordination": 4.0, "bond_A": 2.078, "bader_charge_e": 1.89}, "Lu": {"coordination": 4.0, "bond_A": 2.149, "bader_charge_e": 1.93}, "N": {"coordination": 3.8, "bond_A": 1.938, "bader_charge_e": -2.32}}}, "r²SCAN": {"a_A": 3.248, "c_A": 5.031}, "PBEsol": {"a_A": 3.251, "c_A": 5.006}, "LDA": {"a_A": 3.227, "c_A": 4.955}, "gap_eV": {"r²SCAN+rVV10": 3.86, "r²SCAN": 3.89, "PBEsol": 3.38, "LDA": 3.35, "HSE06": 4.76}}, "layered hexagonal (held flat)": {"r²SCAN+rVV10": {"a_A": 3.417, "c_A": 4.293, "c_over_a": 1.257, "mean_u": 0.5, "least_and_most_buckling_of_a_column_A": [0.0, 0.0], "volume_per_cation_site_A3": 21.7, "by_element": {"Al": {"coordination": 4.5, "bond_A": 1.973, "bader_charge_e": 2.51}, "Sc": {"coordination": 4.9, "bond_A": 2.108, "bader_charge_e": 1.88}, "Lu": {"coordination": 4.9, "bond_A": 2.158, "bader_charge_e": 1.93}, "N": {"coordination": 4.5, "bond_A": 2.006, "bader_charge_e": -2.33}}}, "r²SCAN": {"a_A": 3.421, "c_A": 4.301}, "PBEsol": {"a_A": 3.423, "c_A": 4.283}, "LDA": {"a_A": 3.396, "c_A": 4.242}, "gap_eV": {"r²SCAN+rVV10": 2.07, "r²SCAN": 2.1, "PBEsol": 1.67, "LDA": 1.6, "HSE06": 2.95}, "last_filled_and_first_empty_levels'_shifts_from_the_wurtzite_phase_eV": {"HSE06": [1.38, -0.44]}}, "rock salt": {"search": "PET-MAD relaxed 51 starts, of which 51 kept this phase, and r²SCAN+rVV10 refined 2.", "r²SCAN+rVV10": {"a_A": 4.207, "volume_per_cation_site_A3": 18.61, "by_element": {"Al": {"coordination": 5.8, "bond_A": 2.067, "bader_charge_e": 2.52}, "Sc": {"coordination": 5.9, "bond_A": 2.161, "bader_charge_e": 1.89}, "Lu": {"coordination": 5.9, "bond_A": 2.194, "bader_charge_e": 1.94}, "N": {"coordination": 5.8, "bond_A": 2.091, "bader_charge_e": -2.34}}}, "r²SCAN": {"a_A": 4.212}, "PBEsol": {"a_A": 4.207}, "LDA": {"a_A": 4.172}, "gap_eV": {"r²SCAN+rVV10": 1.76, "r²SCAN": 1.78, "PBEsol": 1.29, "LDA": 1.21, "HSE06": 2.61}, "last_filled_and_first_empty_levels'_shifts_from_the_wurtzite_phase_eV": {"HSE06": [1.25, -0.9]}}, "zinc blende": {"search": "PET-MAD relaxed 51 starts, of which 51 kept this phase, and r²SCAN+rVV10 refined 2.", "r²SCAN+rVV10": {"a_A": 4.52, "volume_per_cation_site_A3": 23.09, "by_element": {"Al": {"coordination": 4.0, "bond_A": 1.911, "bader_charge_e": 2.48}, "Sc": {"coordination": 4.0, "bond_A": 2.069, "bader_charge_e": 1.86}, "Lu": {"coordination": 4.0, "bond_A": 2.14, "bader_charge_e": 1.9}, "N": {"coordination": 3.8, "bond_A": 1.944, "bader_charge_e": -2.3}}}, "r²SCAN": {"a_A": 4.527}, "PBEsol": {"a_A": 4.523}, "LDA": {"a_A": 4.486}, "gap_eV": {"r²SCAN+rVV10": 3.23, "r²SCAN": 3.27, "PBEsol": 2.77, "LDA": 2.76, "HSE06": 4.01}, "last_filled_and_first_empty_levels'_shifts_from_the_wurtzite_phase_eV": {"HSE06": [-0.06, -0.81]}}}, "r²SCAN+rVV10_structure_of_the_wurtzite_phase": {"cell_A": [[9.735, 0.0, 0.0], [0.0, 11.241, 0.0], [0.0, 0.0, 10.034]], "fractional_positions": {"Al": "0.9986 0.0043 0.0012; 0.1617 0.2509 0.0017; 0.0006 0.1620 0.2512; 0.1634 0.4062 0.2495; 0.9947 0.0001 0.5019; 0.1528 0.2533 0.5019; 0.9961 0.1619 0.7520; 0.1619 0.4159 0.7542; 0.9998 0.4946 0.0009; 0.1603 0.9235 0.2561; 0.9994 0.5002 0.5073; 0.1582 0.7546 0.5136; 0.9941 0.6677 0.7513; 0.1615 0.9227 0.7486; 0.3315 0.1743 0.2631; 0.5024 0.4102 0.2562; 0.5103 0.2492 0.4999; 0.3328 0.4955 0.0083; 0.5018 0.7491 0.9967; 0.5064 0.9227 0.2573; 0.5099 0.7532 0.5061; 0.5022 0.9147 0.7468; 0.8359 0.2454 0.0053; 0.6670 0.1612 0.2577; 0.6731 0.9971 0.5047; 0.8344 0.2415 0.5010; 0.6742 0.1572 0.7469; 0.6650 0.5031 0.0041; 0.8340 0.7518 0.9956; 0.8335 0.9242 0.2540; 0.6710 0.5047 0.5025; 0.8331 0.7518 0.5084; 0.6714 0.6749 0.7543; 0.8402 0.9160 0.7487", "Sc": "0.1627 0.7542 0.9806; 0.3308 0.0023 0.0068; 0.5040 0.2525 0.0008; 0.3329 0.9966 0.4830; 0.3284 0.1674 0.7338; 0.5012 0.4175 0.7437; 0.3352 0.6740 0.2439; 0.3282 0.4951 0.4846; 0.3364 0.6655 0.7394; 0.6726 0.9942 0.9932; 0.8326 0.4087 0.2462; 0.6650 0.6743 0.2428", "Lu": "0.0021 0.6711 0.2474; 0.8346 0.4111 0.7449", "N": "0.9994 0.0023 0.1928; 0.1651 0.2441 0.1942; 0.9986 0.1622 0.4404; 0.1453 0.4100 0.4365; 0.0002 0.0014 0.6906; 0.1433 0.2571 0.6906; 0.9984 0.1687 0.9443; 0.1661 0.4155 0.9459; 0.0117 0.4889 0.1863; 0.1734 0.7719 0.1848; 0.9981 0.6663 0.4634; 0.1466 0.9105 0.4437; 0.0151 0.5098 0.6950; 0.1526 0.7587 0.7076; 0.9844 0.6553 0.9441; 0.1558 0.9319 0.9352; 0.3333 0.0069 0.2276; 0.5017 0.2455 0.2108; 0.3299 0.1856 0.4566; 0.5180 0.4120 0.4470; 0.3331 0.9862 0.6928; 0.5184 0.2406 0.6893; 0.3229 0.1755 0.9422; 0.5004 0.4286 0.9506; 0.3323 0.4842 0.2057; 0.4989 0.7703 0.1840; 0.3323 0.6836 0.4624; 0.5192 0.9112 0.4444; 0.3193 0.4887 0.6883; 0.5159 0.7562 0.6930; 0.3439 0.6570 0.9545; 0.4965 0.9062 0.9343; 0.6670 0.0024 0.2021; 0.8324 0.2312 0.1944; 0.6697 0.1609 0.4462; 0.8340 0.4137 0.4646; 0.6704 0.9940 0.6978; 0.8346 0.2263 0.6859; 0.6806 0.1693 0.9350; 0.8305 0.4128 0.9662; 0.6537 0.4963 0.1919; 0.8302 0.7706 0.1821; 0.6713 0.6683 0.4501; 0.8345 0.9157 0.4461; 0.6640 0.5200 0.6896; 0.8345 0.7532 0.6976; 0.6690 0.6684 0.9484; 0.8512 0.9107 0.9360"}}, "run_times": ["one phase's search with PET-MAD, and its r²SCAN+rVV10 relaxations in our DFT code, 6 runs (96 atoms): 109 to 348 s each on 8 vCPUs (AMD EPYC, Intel Xeon).", "one route's r²SCAN+rVV10 relaxations and elastic bands in our DFT code, with starts and steps from PET-MAD (96 atoms): 2,258 s on 8 vCPUs (Intel Xeon).", "r²SCAN+rVV10 single points in our DFT code, with a search for lower electronic states and Bader charges (96 atoms): 1,833 s on 8 vCPUs (Intel Xeon).", "the phases, bands and saddle relaxed again in r²SCAN, in our DFT code, with steps from PET-MAD (96 atoms): 648 s on 8 vCPUs (Intel Xeon).", "r²SCAN single points in our DFT code, with a search for lower electronic states (96 atoms): 568 s on 8 vCPUs (Intel Xeon).", "the phases, bands and saddle relaxed again in PBEsol, in our DFT code, with steps from PET-MAD (96 atoms): 1,213 s on 8 vCPUs (Intel Xeon).", "PBEsol single points in our DFT code, with a search for lower electronic states (96 atoms): 126 s on 8 vCPUs (Intel Xeon).", "the phases, bands and saddle relaxed again in LDA, in our DFT code, with steps from PET-MAD (96 atoms): 492 s on 8 vCPUs (Intel Xeon).", "LDA single points in our DFT code, with a search for lower electronic states (96 atoms): 129 s on 8 vCPUs (Intel Xeon).", "HSE06 single points in our DFT code, with a search for lower electronic states (96 atoms): 1,593 s on 16 vCPUs (Intel Xeon)."]}